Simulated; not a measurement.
{"formula": "C7H8KNO3", "space_group": "P2_1/c", "property": "band gap under pressure", "method": {"name": "r²SCAN+rVV10, from cells of slightly less and more volume with the shape and atoms relaxed, at 0 K", "program": "dft", "known_error": "In our tests of r²SCAN on nine mostly stiff crystals without moments, the gap's dE/d ln V was on average 1.0 eV from the measured one and its dE/dP 7 meV per GPa, though a soft crystal's error per GPa can be many times that."}, "notes": ["Its molecules, chains or layers are only weakly bound to one another, so the modulus, and any slope per GPa, is rough.", "The remaining notes are on the crystal's structure and ground state.", "The gap in r²SCAN+rVV10 is typically 20 to 30% too narrow, by our tests."], "structure": {"cell": {"a": 14.582, "b": 7.457, "c": 7.298, "beta": 96.78}, "sites": [["K", "4e", 0.0197, 0.2449, 0.0711], ["C", "4e", 0.1516, 0.5852, 0.7824], ["C", "4e", 0.2523, 0.5511, 0.7727], ["C", "4e", 0.2957, 0.6479, 0.6437], ["C", "4e", 0.3046, 0.075, 0.3857], ["C", "4e", 0.3877, 0.6225, 0.62], ["C", "4e", 0.3984, 0.0981, 0.3632], ["C", "4e", 0.4393, 0.4984, 0.7323], ["O", "4e", 0.1053, 0.0276, 0.3618], ["O", "4e", 0.1173, 0.7265, 0.7062], ["O", "4e", 0.1285, 0.0643, 0.8316], ["N", "4e", 0.2665, 0.1799, 0.513], ["H", "4e", 0.1402, 0.5588, 0.2926], ["H", "4e", 0.1864, 0.1143, 0.8899], ["H", "4e", 0.2075, 0.1305, 0.554], ["H", "4e", 0.2541, 0.7442, 0.5598], ["H", "4e", 0.312, 0.2307, 0.6152], ["H", "4e", 0.418, 0.699, 0.5161], ["H", "4e", 0.4385, 0.1935, 0.4519], ["H", "4e", 0.4881, 0.5231, 0.2807]], "relaxed_in": "r²SCAN+rVV10", "starting_structure": "a measured one from the Crystallography Open Database"}, "values": {"gap_slope_with_pressure_meV_per_GPa": -67.8, "gap_slope_with_log_volume_eV": 1.11, "least_direct_gap_slope_with_log_volume_eV": 1.59, "hydrostatic_bulk_modulus_GPa": 16.4}, "ground_state": {"method": "r²SCAN+rVV10", "program": "dft", "energy_above_hull_meV_per_atom": 109, "band_gap_eV": 3.42, "magnetic_order": "none"}, "notes_on_the_results": {"notes": ["With 2% less and more volume (steps of 0.02 in ln V), and the shape and atoms relaxed, the pressure changes by +0.36 and −0.30 GPa, which is a bulk modulus of 16.4 GPa. Each 1% of volume changes a by 0.29%, b by 0.30% and c by 0.41%, and the angles too.", "The r²SCAN+rVV10 gap changes by −23 meV when squeezed and by +21 meV when stretched, so dE/d ln V is 1.11 eV and dE/dP is −67.8 meV per GPa.", "The least direct gap changes by −35 meV when squeezed and by +29 meV when stretched, so its dE/d ln V is 1.59 eV and its dE/dP is −96.9 meV per GPa."]}, "run_times": {"this_property": ["r²SCAN+rVV10 relaxation in a fixed cell, 9 runs (80 atoms, 48 k-points): from 22 s (1 step) to 80 s (9 steps) on 16 vCPUs (AMD EPYC), summing to 7.6 min.", "r²SCAN+rVV10 single point with band energies, 3 runs (80 atoms, bands at 25 k-points): from 16 s (18 k-points) to 25 s (12 k-points) on 16 vCPUs (AMD EPYC), summing to 59 s.", "Together these used 2.3 vCPU-hours."]}}